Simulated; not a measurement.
{"formula": "Ba2Co12Si7", "space_group": "P-6", "property": "Bader charges", "method": {"name": "r²SCAN, with Bader's analysis of the density", "program": "our DFT code", "known_error": "In our tests on over 100 crystals, our DFT code's and VASP's mean charges of an element differed by 0.01 e in the median, and by about 0.3 e at most, in perchlorates, where our DFT code's match a calculation with all the electrons."}, "notes": ["Sites are numbered by element in the order of the structure's list, and are given only where an element's atoms differ by 0.05 e or more.", "A Bader charge is not an oxidation state: in a salt it's usually smaller, and in an alloy it also counts how the atoms share the space.", "Our own script averages the atoms' charges, and gives any maximum of the density on a bond between two like atoms of a non-metal or metalloid to those atoms.", "Electrons between the atoms, as in an electride, count as an atom's unless the density has a maximum there.", "The remaining notes are on the crystal's structure and ground state.", "r²SCAN puts the magnetic metals Cr, Fe and Co too low in energy beside many of their compounds, so one that has been made can seem unstable, most of all where that element is among its competing phases.", "r²SCAN can give a metal moments that are too large, or that the real one lacks, and can choose the wrong order."], "structure": {"cell": {"a": 9.294, "c": 3.785}, "sites": [["Ba", "1a", 0, 0, 0], ["Ba", "1d", "1/3", "2/3", 0.5], ["Co", "3j", 0.1074, 0.3874, 0], ["Co", "3j", 0.3974, 0.1914, 0], ["Co", "3k", 0.0367, 0.7518, 0.5], ["Co", "3k", 0.5746, 0.139, 0.5], ["Si", "1e", "2/3", "1/3", 0], ["Si", "3j", 0.0355, 0.6102, 0], ["Si", "3k", 0.2867, 0.0368, 0.5]], "relaxed_in": "r²SCAN", "starting_structure": "a guess, made by putting other elements into a known structure and scaling its cell"}, "values": {"mean_charges_e": {"Ba": 1.09, "Co": -0.29, "Si": 0.18}, "charges_of_unlike_sites_e": {"Co1": -0.27, "Co2": -0.64, "Co3": -0.28, "Co4": 0.04, "Si1": 0.69, "Si2": 0.11, "Si3": 0.08}, "mean_basin_volumes_Å3": {"Ba": 20.7, "Co": 12.6, "Si": 13.0}}, "ground_state": {"method": "r²SCAN", "program": "our DFT code", "energy_above_hull_meV_per_atom": 207, "magnetic_order": "ferromagnetic"}, "run_times": {"this_property": ["Our DFT code, r²SCAN single point with Bader charges (21 atoms, 378 k-points, spin-polarised): 5.2 min on 16 vCPUs (Intel Xeon)."]}}